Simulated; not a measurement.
{"material": "amorphous SiO₂/largely crystalline HfO₂ with an oxide layer of 75% Ta and 25% Gd", "family": "dipole layers between amorphous silica and largely crystalline hafnia", "design": {"dopant": "Gd", "codopant": "Ta", "share": 75}, "added_cations_1e14_per_cm2": {"Gd": 1.81, "Ta": 5.44}, "method": "Learned potentials made this structure. NEP89 quenched the two films, and PET-MAD relaxed them, and then, with every mass set to 25 u, melted the middle of the stack at 5000 K, held it at 3200 K for 4.5 ps, cooled it to 1400 K in 9 ps and then to 100 K, and relaxed it. r²SCAN in VASP at 420 eV (PAW, Γ point, dipole correction) then relaxed it for up to 12 steps, towards 0.12 eV/Å. Atoms tagged 0 stayed where the potentials put them, and those tagged 2 moved as one body. A threshold shift is the vacuum step of a blank, which is the same stack with a layer of HfO₂, less this stack's. The learned potential is poor for open 4f shells, so it melted Y in place of Gd, and only the DFT relaxation tells the two apart. There Gd is trivalent, with its 4f electrons held in the core, so their levels are left out of the gap. Our DFT code has no PAW file of Eu, Gd or Yb with 4f in the core, so VASP calculated these cells. The undoped ones are our DFT code's.", "check_against_measurements": "This method missed its check: for six elements, differences between mean shifts were 0.32 V off, where 0.25 was allowed and predicting no change gives 0.44. That supports a large change's direction, and not its size. The other quantities are unchecked. Measured with Gd alone, in other stacks: about −0.35 V from a cap of unknown dose, though +0.11 V without the gate's silicon overlayer (Caraveo-Frescas et al., Applied Physics Letters, 2012).", "limits": "There is no silicon channel, gate metal or fixed charge, and the layer was put at the interface by hand. The potentials have no explicit long-range electrostatics. PET-MAD's energies favour large dipoles more than r²SCAN's do, so it probably exaggerates differences between layers. The slab's free faces can set its gap. The melt's height is fixed by an assumed volume for each oxide, which the added thickness mostly repeats.", "note": "This is one small glass. Its step scatters from glass to glass by 0.6 to 1.2 V, depending on the layer, so only the mean of many is a prediction. A state's shares are of its weight inside VASP's PAW spheres, and another division would give other shares.", "zero_of_the_shifts": "The blank only adds HfO₂ to HfO₂, which should shift nothing, yet its vacuum step lies 0.26 ± 0.05 V from that of the stack with no layer, for an unknown cause. So the zero of these shifts is unsure by about that much, and those from the blank were mostly more negative than the measured ones. This layer's mean shift is negative from the blank and positive from the stack with no layer, so the calculation doesn't show which way it moves a threshold.", "threshold_shift_of_all_cells_V": {"mean": -0.2, "standard_error": 0.069, "cells": 125, "mean_from_the_stack_with_no_layer": 0.067}, "r2SCAN": {"vacuum_step_hafnia_less_silica_eV": -1.96, "slab_gap_eV": 3.399, "highest_filled_state_shares": {"Si": 0.0, "O": 0.91, "Hf": 0.08, "Ta": 0.0, "Gd": 0.0}, "lowest_empty_state_shares": {"Si": 0.0, "O": 0.12, "Hf": 0.09, "Ta": 0.79, "Gd": 0.01}, "threshold_shift_V": -0.062, "largest_force_left_eV_per_angstrom": 0.113, "dopants": {"Gd": {"effective_coordination_number": 5.63, "oxygen_bond_angstrom": 2.317, "share_of_its_oxygens_on_Si": 0.31, "share_of_its_oxygens_on_Hf": 0.46}, "Ta": {"effective_coordination_number": 5.14, "oxygen_bond_angstrom": 1.961, "share_of_its_oxygens_on_Si": 0.2, "share_of_its_oxygens_on_Hf": 0.6}}, "Si_O_Si_bridges": 44, "oxygens_on_one_Si": 8, "O_O_bonds": 0}, "structure_from_the_learned_potentials": {"cell_angstrom": [10.5, 10.5, 30.0], "elements": "Si O Si O Si O Si Si O O O Si O Si O O O Si O O O O Si O Si O O O O Si O O O O O O Si Si Si Si Si O O O O O Si O O O O O O O O O Si O O O Si Si O O O Si O Si O O Si Si O O Hf Hf O O Hf O Hf O O O O Hf Hf O Hf O Hf O O Hf O O O O O Hf O Hf O O O O Hf O O O O Hf O O Hf O O Hf Hf O O Hf O Hf Hf O Hf O O O Hf O O O Hf O O O O O O Hf Hf O O O O Ta O O Ta Ta O O O O O O Gd Ta O O Ta O O Ta O O O Gd", "tags": "01010000111111011111110110011001001011101000011110000010000101001101001012122112212112211222111221112121111122121111221112221212122122122212122211111111111111111111111111", "positions_angstrom": [[3.743, 9.258, 7.483], [4.755, 4.241, 10.666], [0.996, 9.025, 6.642], [3.517, 1.772, 10.959], [5.669, 6.847, 7.649], [3.729, 0.395, 7.696], [1.188, 6.043, 6.322], [9.689, 3.949, 6.091], [8.074, 10.06, 12.308], [0.629, 6.507, 13.076], [5.75, 4.005, 12.954], [8.725, 0.877, 9.471], [1.343, 7.6, 10.5], [1.246, 3.681, 10.826], [6.398, 7.084, 9.074], [2.641, 8.073, 12.69], [3.325, 6.316, 14.584], [5.591, 5.063, 11.73], [0.051, 4.564, 10.189], [9.023, 9.836, 9.92], [4.739, 6.338, 12.284], [0.9, 2.078, 10.79], [3.985, 4.706, 6.444], [6.007, 2.822, 15.187], [2.071, 1.076, 11.291], [5.349, 4.508, 5.518], [6.988, 3.467, 7.351], [8.708, 1.707, 10.864], [1.928, 0.974, 12.919], [10.188, 5.199, 8.756], [9.614, 4.097, 7.718], [9.826, 1.217, 13.252], [8.946, 6.193, 9.041], [3.477, 3.138, 6.682], [1.66, 4.044, 12.33], [4.702, 2.614, 8.764], [3.876, 7.233, 13.335], [8.945, 9.052, 11.356], [3.859, 3.089, 10.043], [4.295, 1.884, 7.379], [5.993, 2.549, 13.587], [2.595, 9.152, 6.334], [4.532, 5.652, 7.694], [8.241, 4.316, 5.385], [0.747, 9.041, 8.252], [2.449, 3.809, 9.714], [1.098, 7.707, 12.139], [8.158, 7.693, 11.055], [10.371, 8.827, 12.124], [8.18, 1.117, 6.347], [0.695, 7.567, 5.975], [9.844, 1.242, 8.356], [0.072, 10.287, 6.153], [0.232, 5.026, 5.504], [1.876, 10.176, 10.503], [2.716, 5.594, 5.918], [6.854, 4.629, 6.2], [5.634, 1.477, 6.567], [7.288, 1.22, 8.758], [7.409, 2.031, 13.082], [9.772, 1.103, 6.705], [8.503, 1.13, 12.362], [5.046, 8.304, 7.146], [3.22, 8.6, 8.876], [7.001, 5.456, 11.015], [7.653, 6.572, 10.0], [6.85, 6.189, 6.71], [1.757, 8.856, 9.544], [0.929, 5.877, 7.933], [10.278, 2.436, 5.907], [0.735, 1.14, 14.001], [7.044, 1.832, 7.262], [4.907, 4.693, 17.215], [3.037, 3.113, 22.602], [8.085, 10.089, 20.548], [1.788, 6.605, 24.188], [5.891, 4.86, 24.612], [7.663, 5.469, 16.575], [2.795, 9.973, 20.404], [0.641, 4.856, 24.615], [1.788, 3.107, 24.188], [6.883, 4.775, 20.737], [8.286, 3.107, 22.602], [5.048, 7.799, 16.831], [4.179, 1.309, 20.964], [9.7, 8.355, 23.084], [7.038, 3.108, 24.189], [3.969, 3.143, 19.151], [2.614, 3.236, 20.631], [0.644, 8.356, 24.609], [4.45, 8.359, 23.084], [5.565, 10.109, 22.799], [4.129, 4.899, 21.002], [5.366, 4.923, 19.403], [1.672, 8.333, 20.438], [0.643, 1.358, 24.611], [8.285, 6.611, 22.602], [1.635, 1.406, 20.42], [10.0, 8.636, 16.646], [3.432, 6.504, 16.741], [3.084, 4.861, 24.56], [8.151, 6.626, 20.489], [0.314, 6.604, 22.799], [8.407, 2.464, 16.462], [6.866, 8.48, 20.584], [4.219, 8.305, 20.83], [6.779, 3.738, 16.752], [4.23, 10.103, 18.998], [0.316, 3.108, 22.798], [3.034, 10.107, 22.601], [4.935, 1.757, 17.259], [9.701, 4.856, 23.085], [1.634, 4.883, 20.352], [6.399, 6.583, 19.112], [5.404, 1.356, 19.333], [6.666, 3.255, 18.746], [8.335, 1.361, 24.56], [1.787, 10.106, 24.186], [2.627, 6.637, 20.551], [3.718, 6.483, 18.824], [6.714, 10.312, 18.756], [9.701, 1.358, 23.084], [5.892, 1.358, 24.614], [7.036, 6.608, 24.187], [8.211, 3.225, 20.457], [3.085, 8.358, 24.559], [5.546, 8.46, 19.102], [3.085, 1.36, 24.554], [7.422, 8.36, 17.357], [8.332, 4.859, 24.557], [4.45, 4.859, 23.085], [9.345, 4.89, 20.96], [8.336, 8.358, 24.56], [8.285, 10.109, 22.603], [3.258, 3.273, 17.191], [5.564, 3.108, 22.8], [3.035, 6.608, 22.602], [5.893, 8.361, 24.611], [9.563, 1.399, 20.898], [0.312, 10.107, 22.798], [7.78, 7.642, 15.006], [4.453, 1.358, 23.083], [7.039, 10.108, 24.189], [5.564, 6.61, 22.797], [2.333, 4.868, 16.482], [1.41, 2.679, 17.927], [10.22, 4.74, 16.153], [1.277, 9.629, 16.671], [9.282, 8.333, 21.014], [3.246, 2.409, 15.421], [6.195, 8.443, 15.452], [0.164, 1.218, 19.142], [10.382, 0.865, 17.066], [9.568, 2.806, 18.764], [1.563, 10.269, 18.498], [0.84, 10.326, 14.941], [0.64, 2.526, 14.956], [9.102, 6.653, 18.627], [1.386, 4.907, 14.245], [8.717, 7.073, 16.891], [9.36, 10.284, 19.004], [6.329, 10.311, 15.682], [10.257, 2.989, 16.678], [6.985, 1.471, 20.636], [4.938, 1.292, 13.624], [4.483, 1.002, 15.506], [4.99, 8.246, 14.023], [2.044, 7.923, 16.785], [3.222, 10.238, 15.999], [8.335, 10.467, 17.053]]}, "structure_after_r2SCAN": {"cell_angstrom": [10.5, 10.5, 30.0], "elements": "Si O Si O Si O Si Si O O O Si O Si O O O Si O O O O Si O Si O O O O Si O O O O O O Si Si Si Si Si O O O O O Si O O O O O O O O O Si O O O Si Si O O O Si O Si O O Si Si O O Hf Hf O O Hf O Hf O O O O Hf Hf O Hf O Hf O O Hf O O O O O Hf O Hf O O O O Hf O O O O Hf O O Hf O O Hf Hf O O Hf O Hf Hf O Hf O O O Hf O O O Hf O O O O O O Hf Hf O O O O Ta O O Ta Ta O O O O O O Gd Ta O O Ta O O Ta O O O Gd", "tags": "01010000111111011111110110011001001011101000011110000010000101001101001012122112212112211222111221112121111122121111221112221212122122122212122211111111111111111111111111", "positions_angstrom": [[3.743, 9.258, 7.483], [4.861, 4.107, 10.802], [0.996, 9.025, 6.642], [3.529, 1.735, 10.91], [5.669, 6.847, 7.649], [3.729, 0.395, 7.696], [1.188, 6.043, 6.322], [9.689, 3.949, 6.091], [8.071, 10.156, 12.31], [0.678, 6.576, 13.082], [5.845, 4.288, 13.09], [8.724, 0.894, 9.455], [1.308, 7.615, 10.491], [1.293, 3.711, 10.791], [6.398, 7.084, 9.074], [2.646, 8.188, 12.619], [3.427, 6.461, 14.505], [5.617, 5.151, 11.725], [0.082, 4.582, 10.181], [9.015, 9.868, 9.929], [4.693, 6.436, 12.125], [0.937, 2.111, 10.71], [3.985, 4.706, 6.444], [6.096, 2.878, 15.154], [2.075, 1.084, 11.232], [5.349, 4.508, 5.518], [6.988, 3.467, 7.351], [8.739, 1.773, 10.81], [1.924, 1.009, 12.86], [10.188, 5.199, 8.756], [9.614, 4.097, 7.718], [9.811, 1.366, 13.202], [8.946, 6.193, 9.041], [3.477, 3.138, 6.682], [1.712, 4.054, 12.289], [4.702, 2.614, 8.764], [3.909, 7.36, 13.215], [8.93, 9.11, 11.372], [3.903, 3.08, 10.063], [4.295, 1.884, 7.379], [6.045, 2.753, 13.532], [2.595, 9.152, 6.334], [4.532, 5.652, 7.694], [8.241, 4.316, 5.385], [0.747, 9.041, 8.252], [2.534, 3.873, 9.729], [1.094, 7.774, 12.124], [8.152, 7.749, 11.048], [10.358, 8.883, 12.13], [8.18, 1.117, 6.347], [0.695, 7.567, 5.975], [9.844, 1.242, 8.356], [0.072, 10.287, 6.153], [0.232, 5.026, 5.504], [1.852, 10.177, 10.48], [2.716, 5.594, 5.918], [6.854, 4.629, 6.2], [5.634, 1.477, 6.567], [7.288, 1.22, 8.758], [7.413, 2.195, 12.964], [9.772, 1.103, 6.705], [8.499, 1.236, 12.306], [5.046, 8.304, 7.146], [3.22, 8.6, 8.876], [7.023, 5.506, 11.007], [7.671, 6.615, 9.992], [6.85, 6.189, 6.71], [1.752, 8.855, 9.534], [0.929, 5.877, 7.933], [10.278, 2.436, 5.907], [0.728, 1.222, 13.921], [7.044, 1.832, 7.262], [5.008, 4.892, 17.057], [3.098, 3.343, 22.428], [8.135, 10.305, 20.386], [1.849, 6.835, 24.015], [5.953, 5.09, 24.439], [7.774, 5.659, 16.371], [2.873, 10.173, 20.264], [0.703, 5.086, 24.441], [1.85, 3.337, 24.015], [6.947, 4.982, 20.572], [8.348, 3.337, 22.429], [5.097, 8.02, 16.671], [4.258, 1.538, 20.805], [9.761, 8.585, 22.911], [7.1, 3.338, 24.015], [4.074, 3.384, 19.026], [2.694, 3.461, 20.476], [0.705, 8.586, 24.435], [4.512, 8.589, 22.91], [5.627, 10.339, 22.625], [4.209, 5.134, 20.847], [5.445, 5.146, 19.25], [1.762, 8.541, 20.296], [0.705, 1.588, 24.438], [8.347, 6.84, 22.428], [1.723, 1.628, 20.319], [10.054, 8.803, 16.58], [3.512, 6.719, 16.619], [3.146, 5.091, 24.387], [8.208, 6.855, 20.324], [0.375, 6.834, 22.625], [8.466, 2.648, 16.363], [6.924, 8.703, 20.396], [4.288, 8.522, 20.689], [6.869, 3.966, 16.616], [4.307, 10.304, 18.869], [0.378, 3.338, 22.625], [3.096, 10.337, 22.427], [4.894, 1.924, 17.16], [9.762, 5.086, 22.912], [1.738, 5.109, 20.18], [6.483, 6.798, 18.967], [5.469, 1.565, 19.186], [6.752, 3.479, 18.578], [8.397, 1.591, 24.386], [1.848, 10.336, 24.012], [2.72, 6.854, 20.393], [3.849, 6.717, 18.687], [6.775, 10.541, 18.604], [9.762, 1.588, 22.911], [5.954, 1.588, 24.44], [7.098, 6.838, 24.014], [8.276, 3.454, 20.294], [3.147, 8.588, 24.385], [5.615, 8.664, 18.922], [3.146, 1.589, 24.38], [7.428, 8.576, 17.215], [8.394, 5.089, 24.383], [4.512, 5.089, 22.912], [9.403, 5.107, 20.799], [8.397, 8.588, 24.387], [8.346, 10.339, 22.43], [3.326, 3.499, 17.101], [5.626, 3.338, 22.626], [3.097, 6.838, 22.428], [5.955, 8.59, 24.438], [9.634, 1.614, 20.76], [0.373, 10.337, 22.625], [7.879, 7.923, 14.869], [4.514, 1.588, 22.909], [7.1, 10.338, 24.016], [5.626, 6.84, 22.624], [2.392, 5.109, 16.504], [1.505, 2.85, 17.827], [10.344, 4.846, 15.967], [1.336, 9.825, 16.572], [9.328, 8.561, 20.849], [3.321, 2.748, 15.28], [6.234, 8.653, 15.276], [0.25, 1.415, 19.046], [10.482, 1.037, 16.956], [9.65, 3.014, 18.634], [1.617, 10.467, 18.424], [0.755, 10.387, 14.834], [0.719, 2.59, 14.881], [9.134, 6.852, 18.489], [1.505, 4.958, 14.206], [8.758, 7.308, 16.748], [9.408, 10.503, 18.868], [6.289, 10.521, 15.508], [10.326, 3.129, 16.579], [7.062, 1.704, 20.466], [4.921, 1.566, 13.488], [4.484, 1.254, 15.367], [5.048, 8.385, 13.835], [2.141, 8.13, 16.693], [3.148, 10.533, 15.864], [8.381, 10.675, 16.892]]}, "run_times": ["melt and quench of 2 cells with the learned potential PET-MAD, 64 runs (170 atoms): 2,797 to 6,468 s each on 4 vCPUs (AMD EPYC, Intel Xeon).", "r²SCAN relaxation in VASP, 127 runs (170 atoms): 1,144 to 11,300 s each on 16 vCPUs (AMD EPYC, Intel Xeon).", "HSE06 single point in VASP, 4 runs (170 atoms): 1,618 to 2,633 s each on 16 vCPUs (AMD EPYC)."]}